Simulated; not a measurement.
{"formula": "PbF4", "space_group": "I4/mmm", "property": "spin–orbit splittings at the band edges", "method": {"name": "r²SCAN with spin–orbit coupling", "program": "dft", "known_error": "In our tests on 11 semiconductors with no atom heavier than tellurium, r²SCAN's split-off energies were typically 5% under the measured ones (in Carrier and Wei, arXiv:cond-mat/0403409), while its gaps are usually too narrow, and its spin splittings have had only one test against measurement (Sakano et al., arXiv:1205.3005)."}, "notes": ["The bands, and so the gap, were made self-consistent with spin–orbit coupling, with no atom moved.", "The crystal has an inversion, which with time reversal keeps every level twofold, so no band's spins are split.", "Coordinates of k are in the reciprocal axes of the conventional cell.", "The remaining notes are on the crystal's structure and ground state.", "A real form can lie above another if it is made at high pressure or temperature. DFT can also misrank two forms, as r²SCAN puts rutile above anatase, and hcp Co above bcc.", "The gap of a halide in r²SCAN+rVV10 is typically 25 to 35% too narrow, by our tests."], "structure": {"cell": {"a": 4.276, "c": 7.72}, "sites": [["Pb", "2a", 0, 0, 0], ["F", "4c", 0, 0.5, 0], ["F", "4e", 0, 0, 0.2555]], "relaxed_in": "r²SCAN+rVV10", "starting_structure": "a measured one from the Crystallography Open Database"}, "values": {"r²SCAN_gap_without_the_coupling_eV": 2.7, "r²SCAN_gap_with_the_coupling_eV": 2.72, "valence_top_at": "zone-boundary point k = (0.5, 0.5, 0)", "conduction_bottom_at": "Γ", "valence_spin_splitting_meV": 0, "valence_spin_splitting_coefficient_α_eV_Å": 0, "conduction_spin_splitting_meV": 0, "conduction_spin_splitting_coefficient_α_eV_Å": 0}, "ground_state": {"method": "r²SCAN+rVV10", "program": "dft", "energy_above_hull_meV_per_atom": 33, "magnetic_order": "none"}, "notes_on_the_results": {"notes": ["Without the coupling, neither edge is a threefold level that lies clear of the other bands, so no split-off energy is given.", "The remaining notes are on the crystal's structure and ground state.", "The crystal lies 33 meV per atom above another structure of this formula, one from OQMD in space group I4_1/amd."]}, "run_times": {"this_property": ["r²SCAN single point, 2 runs (5 atoms): 5 s (128 k-points) and 6 s (600 k-points) on 4 vCPUs (AMD EPYC).", "r²SCAN single point with band energies, 2 runs (5 atoms, 128 k-points): 3 s (bands at 7 k-points) and 6 s (bands at 90 k-points) on 4 vCPUs (AMD EPYC).", "r²SCAN+SOC single point with band energies (5 atoms, 128 k-points, with a search for the band edges over many further k-points): 4 s on 16 vCPUs (AMD EPYC).", "Together these used 2.4 vCPU-minutes."]}}